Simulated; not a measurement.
{"material": "Ti₂Pd on Si(001)", "family": "metallic compounds on silicon and germanium", "design": {"semiconductor": "Si", "face": "(001)", "contact": "Ti2Pd"}, "name": "Ti₂Pd on Si(001)", "semiconductor": "Si", "semiconductor_face": "(001)", "contact": "Ti2Pd", "contact_structure": "relaxed from COD 1522585", "contact_space_group": "I4/mmm", "spin": "none, so any magnetic order is left out", "terminating_element": null, "segregated_element": null, "method": "Periodic cells of alternating semiconductor and contact, each with two interfaces and its own orientation of the contact, which takes the strain. The learned potential PET-MAD chose each cell's endings and arrangement. Our DFT code then relaxed all but the semiconductor's middle in r²SCAN (PAW, 480 eV). A barrier joins r²SCAN's Fermi level to the bulk's HSE06 band edges through the electrostatic potential in that middle, with spin–orbit coupling in the valence edge. It and the interface energy are means of the cell's two interfaces. The interface energy is against the bulk semiconductor and the strained contact, whose strain energy is the learned potential's, at the chemical potentials given, which are in the middle of any range that is left free, and against the pure element for any added atoms. That with no reservoir has each cell at the potentials that favour it least, of those that the two crystals allow. A relaxation has settled once its forces are under 0.12 eV/Å and the next step promises under 0.03 eV, or once they are under 0.35 eV/Å and two steps have gained under 0.03 eV.", "check_against_measurements": {"summary": "This method failed its comparison with measurements on such contacts. Against published barriers of 12 compound contacts on Si and Ge, half of them sputtered nitrides and most with one reading, it was 0.30 eV off (root mean square). The difference between two contacts was 0.36 eV off, which is worse than the 0.26 eV of predicting none, and had the right sign in only 7 of 18 pairs that differ by 0.2 eV or more. Three of the nitrides, including the worst miss, had an amorphous layer at the interface, which the calculation lacks, but it fails without them too. SiGe and interface energies are unchecked. So these values are this method's, and aren't known to be a real contact's.", "properties": {}}, "notes": ["every interface is clean and at 0 K; the search lets the outer 3 to 4 Å of each crystal mix, which for a reactive metal can take up most or all of the contact, as that may be only 11 Å thick", "the search is short and can miss the lowest arrangement, and the barriers have no image lowering or band bending", "the k-mesh is shifted to leave out the zone's centre, so states at a band's very edge aren't sampled; a negative barrier means that the Fermi level lies in the band, and its size is rough", "VASP supplied the band edges' small steps from the k-mesh to the true extrema, and the spin–orbit shift"], "caution": "Some of these results are doubtful; see the notes after them.", "electron_barrier_eV": 0.34, "hole_barrier_eV": 0.78, "hse06_band_gap_eV": 1.12, "interface_energy_J_per_m2": 0.04, "interface_energy_with_no_reservoir_J_per_m2": 0.04, "values_are": "means over the cells", "cells_without_a_result": 0, "barrier_standard_error_eV": 0.21, "barrier_standard_error_is": "from the difference between a cell's two interfaces", "chemical_potentials_against_the_elements_eV": {"Si": 0.0, "Ti": -0.35, "Pd": -0.7}, "cells": [{"contact_face": "(001)", "contact_strains_percent": [-1.9, -1.9], "area_angstrom2": 74.0, "formula": "Pd24Si83Ti48", "electron_barrier_eV": 0.34, "hole_barrier_eV": 0.78, "interface_energy_J_per_m2": 0.04, "rough_electron_barriers_at_the_semiconductors_upper_and_lower_faces_from_the_field_in_its_middle_eV": [0.55, 0.14], "depth_of_the_deepest_atom_whose_bonding_differs_from_the_bulks_angstrom": 5.5, "k_mesh": [4, 4, 1], "largest_force_eV_per_angstrom": 0.071, "relaxation_settled": true, "thickest_mixed_layer_angstrom": 2.4, "contact_atoms": 72, "contact_atoms_over_3.6_angstrom_from_the_semiconductors": 35, "structure_from_the_learned_potential": {"lattice_angstrom": [[3.846, 7.693, 0.0], [-7.693, 3.846, 0.0], [-4.053, 1.21, 36.92]], "species": ["Ti", "Ti", "Ti", "Ti", "Ti", "Ti", "Ti", "Ti", "Si", "Pd", "Pd", "Pd", "Si", "Si", "Si", "Pd", "Pd", "Si", "Pd", "Ti", "Ti", "Si", "Si", "Si", "Si", "Si", "Si", "Si", "Si", "Si", "Si", "Si", "Si", "Si", "Si", "Si", "Si", "Si", "Si", "Si", "Si", "Si", "Si", "Si", "Si", "Si", "Si", "Si", "Si", "Si", "Si", "Si", "Si", "Si", "Si", "Si", "Si", "Si", "Si", "Si", "Si", "Si", "Si", "Si", "Si", "Si", "Si", "Si", "Si", "Si", "Si", "Si", "Si", "Si", "Si", "Si", "Si", "Si", "Si", "Si", "Si", "Si", "Si", "Si", "Si", "Si", "Si", "Si", "Si", "Si", "Si", "Si", "Si", "Pd", "Ti", "Ti", "Pd", "Si", "Si", "Ti", "Ti", "Ti", "Ti", "Si", "Si", "Si", "Si", "Ti", "Ti", "Ti", "Ti", "Ti", "Ti", "Ti", "Ti", "Pd", "Pd", "Pd", "Pd", "Pd", "Pd", "Pd", "Pd", "Ti", "Ti", "Ti", "Ti", "Ti", "Ti", "Ti", "Ti", "Ti", "Ti", "Ti", "Ti", "Ti", "Ti", "Ti", "Ti", "Pd", "Pd", "Pd", "Pd", "Pd", "Pd", "Pd", "Pd", "Ti", "Ti", "Ti", "Ti", "Ti", "Ti", "Ti", "Ti"], "cartesian_positions_angstrom": [[-3.296, 2.535, -14.453], [-5.312, 8.135, -14.385], [-4.28, 5.338, -14.387], [-7.265, 4.324, -14.328], [-0.551, 3.488, -14.348], [1.49, 7.27, -14.266], [-1.567, 6.244, -14.081], [-2.523, 9.041, -13.935], [-5.156, 3.407, -12.904], [-1.501, 1.594, -12.733], [-6.305, 6.234, -12.754], [0.649, 5.446, -12.555], [-0.124, 8.669, -12.509], [-3.818, 7.054, -12.347], [-4.659, 9.477, -12.333], [-3.029, 3.955, -11.838], [-3.399, 11.335, -11.698], [-0.608, 3.664, -11.536], [-1.509, 7.092, -11.541], [1.628, 7.546, -10.736], [1.968, 3.904, -10.492], [-3.748, 2.149, -10.338], [0.037, 1.71, -10.328], [-3.737, 5.694, -10.322], [-0.053, 5.67, -10.121], [-3.894, 9.591, -10.047], [-1.827, 9.645, -8.926], [-1.878, 1.877, -8.881], [-5.717, 5.704, -8.922], [-1.957, 5.808, -8.795], [1.886, 5.818, -8.691], [-5.748, 3.828, -7.503], [-1.933, 3.828, -7.512], [-1.898, 7.749, -7.495], [-5.764, 7.634, -7.484], [1.894, 7.751, -7.397], [-0.034, 7.702, -6.088], [-3.837, 3.838, -6.126], [-3.821, 7.703, -6.137], [-7.665, 3.85, -6.125], [-0.018, 3.834, -6.141], [0.0, 9.616, -4.76], [-3.846, 5.77, -4.76], [-3.846, 9.616, -4.76], [0.0, 1.923, -4.76], [0.0, 5.77, -4.76], [1.923, 5.77, -3.4], [-1.923, 1.923, -3.4], [-1.923, 5.77, -3.4], [-1.923, 9.616, -3.4], [-5.77, 5.77, -3.4], [1.923, 7.693, -2.04], [-1.923, 3.846, -2.04], [-1.923, 7.693, -2.04], [-5.77, 3.846, -2.04], [-5.77, 7.693, -2.04], [-3.846, 7.693, -0.68], [-7.693, 3.846, -0.68], [0.0, 3.846, -0.68], [0.0, 7.693, -0.68], [-3.846, 3.846, -0.68], [-3.846, 9.616, 0.68], [0.0, 1.923, 0.68], [0.0, 5.77, 0.68], [0.0, 9.616, 0.68], [-3.846, 5.77, 0.68], [-1.923, 5.77, 2.04], [-1.923, 9.616, 2.04], [-5.77, 5.77, 2.04], [1.923, 5.77, 2.04], [-1.923, 1.923, 2.04], [-1.923, 7.693, 3.4], [-5.77, 3.846, 3.4], [-5.77, 7.693, 3.4], [1.923, 7.693, 3.4], [-1.923, 3.846, 3.4], [0.0, 3.846, 4.76], [0.0, 7.693, 4.76], [-3.846, 3.846, 4.76], [-3.846, 7.693, 4.76], [-3.846, 11.539, 4.76], [-5.778, 9.517, 7.158], [-0.177, 5.784, 6.129], [-0.071, 9.63, 6.104], [-3.881, 5.765, 6.215], [-3.745, 9.604, 6.076], [0.128, 1.899, 6.075], [-1.848, 2.254, 7.199], [-5.814, 5.608, 7.687], [-2.076, 5.613, 7.762], [-2.199, 9.831, 7.844], [2.1, 7.737, 8.192], [1.335, 3.918, 8.596], [0.077, 9.309, 8.559], [-1.184, 3.628, 9.259], [0.097, 6.255, 8.995], [-3.923, 4.644, 9.296], [-3.47, 11.528, 9.238], [-2.243, 7.809, 9.245], [1.997, 8.583, 10.542], [-4.655, 9.184, 10.133], [-6.368, 5.875, 10.345], [-1.57, 10.257, 10.481], [-2.902, 3.261, 11.003], [-3.91, 6.646, 10.656], [0.569, 4.526, 10.829], [-0.497, 7.837, 10.914], [-1.676, 5.548, 11.732], [-3.609, 11.317, 11.952], [-0.68, 2.752, 12.198], [1.279, 6.501, 12.211], [-2.706, 8.382, 12.126], [-4.582, 4.696, 12.248], [-5.421, 7.555, 12.443], [0.17, 9.38, 12.746], [-1.892, 10.492, 13.802], [-0.836, 7.222, 13.773], [2.348, 8.409, 13.867], [-4.544, 9.455, 14.066], [-3.562, 6.508, 14.047], [-2.524, 3.846, 13.831], [0.225, 4.628, 13.936], [-6.489, 5.581, 13.922], [0.258, 9.432, 15.659], [1.179, 6.589, 15.623], [-3.564, 11.375, 15.674], [-2.536, 8.482, 15.581], [-1.654, 5.559, 15.708], [-0.735, 2.693, 15.615], [-5.521, 7.492, 15.647], [-4.55, 4.555, 15.622], [-1.656, 10.383, 17.492], [-0.711, 7.519, 17.477], [2.188, 8.481, 17.44], [-4.508, 9.442, 17.38], [-3.568, 6.546, 17.405], [-2.633, 3.632, 17.473], [0.244, 4.6, 17.448], [-6.479, 5.577, 17.452], [-3.634, 11.334, 19.197], [-2.659, 8.462, 19.188], [0.292, 9.383, 19.195], [1.263, 6.53, 19.02], [-5.457, 7.557, 19.006], [-4.515, 4.657, 19.16], [-1.694, 5.574, 19.169], [-0.751, 2.664, 19.209], [-1.659, 10.375, 20.793], [-0.659, 7.436, 20.816], [2.13, 8.351, 20.95], [-4.622, 9.392, 20.93], [-3.633, 6.615, 20.892], [-2.645, 3.636, 20.832], [0.34, 4.65, 20.793], [-6.428, 5.674, 20.724]]}, "structure_relaxed_in_r2scan": {"lattice_angstrom": [[3.846, 7.693, 0.0], [-7.693, 3.846, 0.0], [-4.051, 1.248, 36.832]], "species": ["Ti", "Ti", "Ti", "Ti", "Ti", "Ti", "Ti", "Ti", "Si", "Pd", "Pd", "Pd", "Si", "Si", "Si", "Pd", "Pd", "Si", "Pd", "Ti", "Ti", "Si", "Si", "Si", "Si", "Si", "Si", "Si", "Si", "Si", "Si", "Si", "Si", "Si", "Si", "Si", "Si", "Si", "Si", "Si", "Si", "Si", "Si", "Si", "Si", "Si", "Si", "Si", "Si", "Si", "Si", "Si", "Si", "Si", "Si", "Si", "Si", "Si", "Si", "Si", "Si", "Si", "Si", "Si", "Si", "Si", "Si", "Si", "Si", "Si", "Si", "Si", "Si", "Si", "Si", "Si", "Si", "Si", "Si", "Si", "Si", "Si", "Si", "Si", "Si", "Si", "Si", "Si", "Si", "Si", "Si", "Si", "Si", "Pd", "Ti", "Ti", "Pd", "Si", "Si", "Ti", "Ti", "Ti", "Ti", "Si", "Si", "Si", "Si", "Ti", "Ti", "Ti", "Ti", "Ti", "Ti", "Ti", "Ti", "Pd", "Pd", "Pd", "Pd", "Pd", "Pd", "Pd", "Pd", "Ti", "Ti", "Ti", "Ti", "Ti", "Ti", "Ti", "Ti", "Ti", "Ti", "Ti", "Ti", "Ti", "Ti", "Ti", "Ti", "Pd", "Pd", "Pd", "Pd", "Pd", "Pd", "Pd", "Pd", "Ti", "Ti", "Ti", "Ti", "Ti", "Ti", "Ti", "Ti"], "cartesian_positions_angstrom": [[-3.343, 2.507, -14.425], [-5.276, 8.119, -14.352], [-4.295, 5.274, -14.378], [-7.287, 4.268, -14.269], [-0.562, 3.45, -14.302], [1.429, 7.279, -14.241], [-1.584, 6.239, -14.155], [-2.489, 9.035, -13.986], [-5.111, 3.365, -12.774], [-1.516, 1.614, -12.713], [-6.282, 6.188, -12.766], [0.638, 5.382, -12.61], [-0.18, 8.665, -12.431], [-3.849, 7.035, -12.362], [-4.676, 9.544, -12.329], [-2.995, 4.109, -11.805], [-3.356, 11.352, -11.636], [-0.622, 3.67, -11.506], [-1.558, 6.93, -11.654], [1.602, 7.552, -10.699], [1.991, 3.887, -10.514], [-3.773, 2.256, -10.364], [0.016, 1.739, -10.339], [-3.735, 5.805, -10.271], [-0.047, 5.667, -10.158], [-3.889, 9.547, -10.062], [-1.824, 9.635, -8.933], [-1.912, 1.928, -8.905], [-5.743, 5.682, -8.904], [-1.932, 5.812, -8.779], [1.894, 5.792, -8.687], [-5.765, 3.803, -7.496], [-1.927, 3.837, -7.491], [-1.883, 7.75, -7.484], [-5.756, 7.622, -7.483], [1.88, 7.766, -7.44], [-0.018, 7.702, -6.086], [-3.847, 3.837, -6.126], [-3.818, 7.701, -6.137], [-7.689, 3.85, -6.131], [-0.004, 3.835, -6.133], [0.0, 9.616, -4.76], [-3.846, 5.77, -4.76], [-3.846, 9.616, -4.76], [0.0, 1.923, -4.76], [0.0, 5.77, -4.76], [1.923, 5.77, -3.4], [-1.923, 1.923, -3.4], [-1.923, 5.77, -3.4], [-1.923, 9.616, -3.4], [-5.77, 5.77, -3.4], [1.923, 7.693, -2.04], [-1.923, 3.846, -2.04], [-1.923, 7.693, -2.04], [-5.77, 3.846, -2.04], [-5.77, 7.693, -2.04], [-3.846, 7.693, -0.68], [-7.693, 3.846, -0.68], [0.0, 3.846, -0.68], [0.0, 7.693, -0.68], [-3.846, 3.846, -0.68], [-3.846, 9.616, 0.68], [0.0, 1.923, 0.68], [0.0, 5.77, 0.68], [0.0, 9.616, 0.68], [-3.846, 5.77, 0.68], [-1.923, 5.77, 2.04], [-1.923, 9.616, 2.04], [-5.77, 5.77, 2.04], [1.923, 5.77, 2.04], [-1.923, 1.923, 2.04], [-1.923, 7.693, 3.4], [-5.77, 3.846, 3.4], [-5.77, 7.693, 3.4], [1.923, 7.693, 3.4], [-1.923, 3.846, 3.4], [0.0, 3.846, 4.76], [0.0, 7.693, 4.76], [-3.846, 3.846, 4.76], [-3.846, 7.693, 4.76], [-3.846, 11.539, 4.76], [-5.773, 9.532, 7.186], [-0.157, 5.792, 6.113], [-0.058, 9.623, 6.094], [-3.884, 5.78, 6.223], [-3.738, 9.605, 6.097], [0.157, 1.885, 6.091], [-1.837, 2.332, 7.149], [-5.794, 5.618, 7.728], [-2.043, 5.652, 7.734], [-2.166, 9.833, 7.848], [2.11, 7.774, 8.189], [1.261, 3.922, 8.604], [0.144, 9.359, 8.547], [-1.234, 3.658, 9.254], [0.101, 6.274, 8.979], [-3.948, 4.651, 9.28], [-3.513, 11.522, 9.289], [-2.289, 7.808, 9.263], [1.964, 8.551, 10.598], [-4.721, 9.22, 10.148], [-6.433, 5.882, 10.394], [-1.586, 10.21, 10.469], [-2.937, 3.214, 10.985], [-3.938, 6.658, 10.612], [0.52, 4.54, 10.843], [-0.535, 7.789, 10.922], [-1.729, 5.535, 11.77], [-3.623, 11.293, 11.964], [-0.732, 2.755, 12.211], [1.239, 6.5, 12.255], [-2.727, 8.37, 12.12], [-4.582, 4.695, 12.229], [-5.432, 7.559, 12.465], [0.141, 9.348, 12.754], [-1.878, 10.512, 13.813], [-0.879, 7.195, 13.775], [2.328, 8.436, 13.884], [-4.548, 9.473, 14.031], [-3.593, 6.488, 14.059], [-2.583, 3.796, 13.861], [0.19, 4.589, 13.924], [-6.511, 5.579, 13.848], [0.226, 9.419, 15.669], [1.166, 6.581, 15.603], [-3.573, 11.369, 15.655], [-2.572, 8.476, 15.592], [-1.671, 5.576, 15.689], [-0.738, 2.693, 15.613], [-5.534, 7.497, 15.619], [-4.576, 4.574, 15.639], [-1.686, 10.381, 17.469], [-0.725, 7.507, 17.462], [2.179, 8.469, 17.392], [-4.546, 9.44, 17.35], [-3.597, 6.555, 17.388], [-2.639, 3.646, 17.42], [0.245, 4.606, 17.415], [-6.494, 5.582, 17.42], [-3.629, 11.338, 19.146], [-2.656, 8.467, 19.135], [0.26, 9.41, 19.106], [1.234, 6.544, 19.014], [-5.483, 7.544, 19.006], [-4.533, 4.633, 19.091], [-1.704, 5.568, 19.136], [-0.76, 2.678, 19.138], [-1.666, 10.386, 20.757], [-0.698, 7.464, 20.772], [2.123, 8.398, 20.84], [-4.608, 9.418, 20.854], [-3.622, 6.603, 20.837], [-2.664, 3.642, 20.795], [0.299, 4.65, 20.735], [-6.45, 5.642, 20.657]]}}], "notes_on_the_results": {"notes": ["in its cell the two crystals have mixed, so the interface isn't abrupt: the barrier there is that of the mixed layer found, and not of the contact's own crystal and face, and the interface energy includes the heat of that reaction, as far as this thin cell and short search let it go"]}, "run_times": ["structure search with the learned potential PET-MAD (155 atoms): 847 s on 16 vCPUs (AMD EPYC).", "r²SCAN relaxation in our DFT code (155 atoms): 228 s on 16 vCPUs (AMD EPYC).", "r²SCAN single point in our DFT code (155 atoms): 1,620 s on 16 vCPUs (Intel Xeon)."]}